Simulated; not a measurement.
{"formula": "Mg2Zn3Al", "space_group": "R-3m", "property": "optical response and colour of a metal", "method": {"name": "r²SCAN", "program": "dft", "known_error": "In our tests on 21 metals, its reflectance near 633 nm missed the measured one by 4 percentage points in the median, but by 19 to 28 in copper, TiN and AuAl₂, and in an earlier test by 38 in VN."}, "notes": ["The spectrum is that of independent particles, without local fields or spin–orbit coupling. The free electrons' damping isn't calculated, but taken as 0.1 eV. The transitions between bands are smeared by 0.1 eV, and their lifetimes, which would smooth peaks and dips, are left out.", "A reflectance is a flat surface's at normal incidence, and the colour is that of its mirror reflection in daylight. They and ε are means over polarisations. The film is free-standing and has that mean ε, and the sunlight is AM1.5G. The sphere is far smaller than the wavelength, and a value for a range is a mean over photon energy.", "The lowest plasmon is taken as the first energy at which ε₁ rises through zero with an ε₂ under 2, or under 5 if that zero is sharp. The strongest peak of energy loss can lie far higher. Over 8 eV ε₁ often grazes zero, so the plasmon can be many eV wide, and another zero could have counted. Its energy hasn't been tested against measurement."], "structure": {"cell": {"a": 5.217, "c": 12.709}, "sites": [["Mg", "6c", 0, 0, 0.3746], ["Zn", "9d", 0.5, 0, 0.5], ["Al", "3a", 0, 0, 0]], "relaxed_in": "r²SCAN", "starting_structure": "a calculated one from the Alexandria database"}, "values": {"unscreened_plasma_energy_of_free_electrons_eV": 6.87, "least_unscreened_plasma_energy_over_polarisations_eV": 6.8, "polarisation_of_plasmon_and_onset": "none, as they are those of the mean ε", "lowest_plasmon_eV": 12.72, "interband_onset_eV": null, "reflectance_percent": {"450 nm": 81, "550 nm": 79, "633 nm": 80, "650 nm": 80}, "permittivity_at_633_nm": {"ε1": -30, "ε2": 27}, "interband_ε2": {"0.5 eV": 125, "0.75 eV": 112, "1 eV": 79, "1.25 eV": 48, "1.5 eV": 44, "2 eV": 26, "3 eV": 9.5, "5 eV": 1.9}, "plasmonic_quality_−ε1/ε2_at_633_nm": 1.1, "colour_CIELAB": {"L*": 91, "a*": 0, "b*": -1, "C*": 1}, "sunlight_absorbed_by_an_opaque_piece_percent": 18, "daylight_through_a_10_nm_film_percent": 12, "width_of_hyperbolic_range_eV": 0.0, "absorption_of_a_small_sphere_in_water_um2_per_um3": {"400 to 700 nm": 6.5, "700 to 1350 nm": 1.8}, "mean_interband_ε2_from_800_to_2500_nm": 80}, "ground_state": {"method": "r²SCAN", "program": "dft", "energy_above_hull_meV_per_atom": 27, "magnetic_order": "none"}, "notes_on_the_results": {"notes": ["The free electrons' plasma energy is 6.87 eV (6.9 across c and 6.8 along c). With the transitions between bands, the lowest plasmon lies at 12.72 eV, where the mean ε₁ rises through zero and ε₂, with the free electrons' part, is 0.39.", "The mean ε₂ of the transitions between bands is already over 1 at 0.3 eV, the lowest energy that is looked at, so no onset is given. A clear window, in which it stays under 1 just above the plasmon, is looked for only where the plasmon lies under 5 eV.", "At 633 nm, depending on the polarisation, it reflects 78% across c and 83% along c, a contrast of 5 points.", "The absorption of a small sphere of it in water has no strong, clear peak between 0.5 and 5 eV, but rises to 84 μm² per μm³ by 5 eV. The sphere's plasmon needs ε₁ near −3.5 and a small ε₂."]}, "run_times": {"this_property": ["r²SCAN single point with independent-particle optics (6 atoms, 676 k-points, 338-point k-mesh for the optics, 62 bands, k·p interpolation between the k-points): 50 s on 4 vCPUs (AMD EPYC)."]}}